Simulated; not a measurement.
{"formula": "Mg3Pd2Sn3", "space_group": "Cmcm", "property": "Mössbauer parameters", "of": {"nucleus": "119Sn"}, "method": {"name": "r²SCAN", "program": "dft", "known_error": "In our tests its isomer shifts missed 27 measured ones by 0.12 mm/s on average, and its splittings were typically a quarter off, and too large for tin(II)."}, "notes": ["The parameters are for atoms at rest. Velocities are for the γ ray of 23.87 keV. The splitting has the sign of eQVzz, for the excited level's tabulated quadrupole moment Q of −132 mb (Stone, IAEA, INDC(NDS)-0833, 2021). A site's number counts its element's sites in the structure's order.", "The isomer shift is against CaSnO₃ or SnO₂, from the density at the nucleus by a straight line that is fitted to the measured shifts of 27 sites. How well it ranks similar crystals hasn't been tested.", "Spin–orbit coupling is left out, which can move the gradients at and beside Sn. In our tests it moved some heavy elements' by next to nothing, and Bi's in Bi₂Se₃ by over half.", "Where the asymmetry is near 1, the signs and Vzz's axis say little.", "The remaining notes are on the crystal's structure and ground state.", "r²SCAN puts grey tin, the reference for Sn, about 0.1 eV per atom too far below white tin, the metal (against the real difference in Mehl et al., arXiv:2010.07168). So a metal's formation energy can be about 0.1 eV too high for each Sn atom, as our fit to measured intermetallics also finds, with a wide scatter. That changes its energy above the hull only where elemental Sn is a competing phase."], "values": {"sites": {"Sn1": {"isomer_shift_mm_per_s": 1.82, "quadrupole_splitting_mm_per_s": 0.41, "Vzz_1e21_V_per_m2": -4.39, "asymmetry": 0.92, "Vzz_axis": "along b (towards a neighbouring Mg)"}, "Sn2": {"isomer_shift_mm_per_s": 2.01, "quadrupole_splitting_mm_per_s": -0.99, "Vzz_1e21_V_per_m2": 11.9, "asymmetry": 0.16, "Vzz_axis": "at 79° to its shortest bond (to Pd)"}}, "mean_isomer_shift_mm_per_s": 1.95}, "structure": {"cell": {"a": 4.246, "b": 9.844, "c": 16.251}, "sites": [["Mg", "4c", 0, 0.1759, 0.25], ["Mg", "8f", 0, 0.4443, 0.1271], ["Pd", "8f", 0, 0.2689, 0.6164], ["Sn", "4c", 0, 0.8874, 0.25], ["Sn", "8f", 0, 0.1376, 0.035]], "relaxed_in": "r²SCAN", "starting_structure": "a calculated one from the Alexandria database"}, "ground_state": {"method": "r²SCAN", "program": "dft", "energy_above_hull_meV_per_atom": 86, "magnetic_order": "none"}, "notes_on_the_results": {"notes": ["At Sn1, a coarser mesh of k-points changes the quadrupole splitting by 0.02 mm/s.", "By Löwdin's projections, Sn1's valence shell holds 1.63 s and 3.97 p electrons, of which the p orbital along the axis of Vzz holds 1.37 electrons, and the two across it 1.30 each on average; Sn2's valence shell holds 1.55 s and 3.05 p electrons, of which the p orbital along the axis of Vzz holds 0.88 electrons, and the two across it 1.08 each on average. These counts move charge from anions to cations, so they compare only between sites with like neighbours, and to about 0.03 electron. In our tests such counts followed large changes of a gradient, but not always those of about 10%. In a few test crystals an s electron was worth about +3.6 mm/s of shift, and a p electron −0.4."]}, "run_times": {"this_property": ["r²SCAN single point with electric field gradients, 2 runs (16 atoms): 10 s (324 k-points) and 25 s (576 k-points) on 16 vCPUs.", "r²SCAN single point (16 atoms, 324 k-points): 21 s on 16 vCPUs (AMD EPYC).", "Together these used 15 vCPU-minutes."]}}